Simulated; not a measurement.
{"property": "adsorption energy", "adsorbate": "SiMe3F", "adsorbate_name": "fluorotrimethylsilane", "adsorbate_formula": "C3H9FSi", "surface": "α-cristobalite SiO₂(101) with 4.9 single silanols per nm²", "series": ["Adsorption of trimethylsilyl compounds, Me3SiX, on α-cristobalite SiO₂(101) with 4.9 single silanols per nm², changing the group X", "Adsorption of SiMe3F on hydroxylated crystalline oxides, changing the oxide", "Adsorption of SiMe3F on hydroxylated SiO₂, changing its form and face", "Adsorption of SiMe3F on the metals, nitrides and oxides that meet in selective deposition, changing the surface"], "definition": "The energy of the slab with one adsorbate, less those of the relaxed clean slab and the free adsorbate, so that a negative one means binding. It has no zero-point, thermal or spin–orbit term.", "method": "Plane-wave PAW DFT in our DFT code, with a dipole correction and Gaussian smearing of 0.01 eV, extrapolated to none. r²SCAN+rVV10 relaxed the slabs at a cutoff of 570 eV with the Γ point. rev-vdW-DF2, RPBE-D3, HSE06-D3 and ωB97M-V are self-consistent single points on those structures, at 510 eV (570 for ωB97M-V). D3 is the dftd3 library's, with zero damping for RPBE and Becke–Johnson damping for HSE06. VASP 6.6.1 repeated the main single points at 600 eV, from two starts of the spins and with a free moment. The free adsorbate is in a box, at Γ, relaxed from a conformer that the learned potential OrbMol chose. Our DFT code's cutoffs are the middle of a smooth edge, and its single points have its search for lower electronic states. The slab's runs have no spin, and that with the adsorbate was tested for a magnetic state.", "slab": "The slab was cut from the bulk crystal, with two sheets of tetrahedra. Its lowest layers are held at the bulk's places, and their cut bonds are capped with H. Its top was annealed with the learned potential PET-MAD-S 1.6, and r²SCAN+rVV10 then chose among several forms. Its cell has 64 O, 32 Si and 16 H, and one adsorbate on one side, which is 0.61 per nm².", "search": "The learned potential PET-MAD with D3 and another learned potential proposed poses from 240 starts and 48 further moves. DFT took a few steps in 10 trials, and went on to relax 4. The search was for the whole molecule, and didn't look for its reactions, whose products may lie much lower. Starts were put in contact, so a barrier may lie between the gas and a structure here.", "known_errors": "Against 14 measured energies of small molecules on hydroxylated silica, r²SCAN+rVV10 failed our check. It missed them by 0.51 eV on average (95% of their mean), mostly binding too strongly, and changes between like cases by 0.30 eV (326%). The other methods' errors in the energies were 83% in rev-vdW-DF2, 78% in RPBE-D3, 101% in HSE06-D3 and 93% in ωB97M-V. All but one of those cases set a powder against the best site of a small patch of glass, which has deep hollows and strained Si. They leave out additions across a Si–O bond, by a rule made after the first results. On quartz, the one crystal, r²SCAN+rVV10's error was 5%. None of those adsorbates had F or Si. In 76 adsorptions of molecules on silicon and, less often, its oxide and nitride, mostly weak ones, the mean differences from our values corrected to CCSD(T) were 8% (0.05 eV) for r²SCAN+rVV10, 10% for rev-vdW-DF2, 12% for ωB97M-V, 15% for RPBE-D3 and 17% for HSE06-D3. In 70 random cases, two searches that were at least as thorough as this one differed by over 0.05 eV in five (by up to 1.2 eV, or about 50%), and in a sixth only one of them found a minimum with the molecule whole. So a lower structure is missed in a few per cent or more. In 25 cases, 1.3 to 2 times the area moved the energy by 0.02 eV on average (1%), and 0.19 at most. In 27 cases on nine crystalline faces, a slab half as thick again moved it by 0.01 eV on average (1%) and 0.08 at most, but on rutile TiO₂(110) the thickness moved it by up to 0.3 eV (12%).", "adsorption_energy_eV": {"r²SCAN+rVV10": -0.58, "rev-vdW-DF2": -0.51, "RPBE-D3": -0.49, "HSE06-D3": -0.61, "ωB97M-V": -0.57, "r²SCAN+rVV10 in VASP": -0.59}, "agreement": "The 5 functionals agree on the sign. They span 0.12 eV, or 21% of r²SCAN+rVV10's value.", "log10_of_the_desorption_rate_per_s": {"about": "Only an estimate, which takes the binding energy for the barrier. Its prefactor of 1e16 per second is assumed, and could be off by two or three powers of ten. Each 0.1 eV of error in the energy is about another, and r²SCAN+rVV10 mostly binds too strongly, so the true rate is probably higher, and may lie outside the range. A reaction may come first.", "150 °C": {"r²SCAN+rVV10": 9, "range_over_the_functionals": [9, 10]}, "300 °C": {"r²SCAN+rVV10": 11, "range_over_the_functionals": [11, 12]}}, "in_r²SCAN+rVV10": {"geometry": {"about": "A bond here is a distance within 0.4 Å of the sum of two covalent radii, or 0.3 Å with H.", "binding": "No atom of it is within bonding distance of the surface. It accepts 2 hydrogen bonds.", "hydrogen_bonds_ang": [{"surface O–H···F": 1.78}, {"surface O–H···F": 2.1}], "height_of_its_lowest_F_over_the_outermost_O_ang": 1.31, "its_most_changed_bonds_free_and_adsorbed_ang": {"Si–F": [[1.61, 1.645]]}, "largest_move_in_the_slab_but_for_H_ang": {"O": 0.27}, "shortest_distance_to_its_periodic_images_ang": 9.05}, "parts_of_the_energy_eV": {"straining_the_slab": 0.1, "straining_the_adsorbate": 0.03, "joining_the_two_in_those_shapes": -0.71}, "rVV10's_term_within_the_whole_eV": -0.23, "bader_charges_e": {"net_on_the_adsorbate's_atoms": 0.02, "at_its_closest_bonds_before_and_after": {"surface H (which had bonds to 1 O)": [0.62, 0.65], "adsorbate F (which had bonds to 1 Si)": [-0.88, -0.88]}}, "dipole_of_the_free_adsorbate_debye": 1.78, "shift_of_the_vacuum_level_on_adsorption_eV": -0.41, "other_relaxed_structures": [{"binding": "No atom of it is within bonding distance of the surface. It accepts 1 hydrogen bond.", "energy_from_the_same_zero_eV": -0.55}], "structure": {"about": "In Å, from the slab's nearest atom, with z along the outward normal.", "cell_ang": [[12.857, 0.0, 0.0], [-2.052, 12.692, 0.0], [0.0, 0.0, 29.0]], "adsorbate": ["Si 2.19 -0.22 1.91", "C 3.33 0.81 0.88", "H 4.06 0.20 0.33", "H 3.90 1.50 1.51", "H 2.78 1.41 0.15", "C 1.07 0.83 2.95", "H 0.52 1.54 2.33", "H 0.34 0.22 3.48", "H 1.64 1.40 3.69", "C 3.06 -1.53 2.88", "H 2.35 -2.17 3.41", "H 3.73 -1.09 3.62", "H 3.66 -2.16 2.21", "F 1.19 -1.00 0.87"], "nearest_atoms_of_the_slab": ["H 0.00 0.00 0.00", "H 0.56 -2.61 -0.32", "O 4.84 -0.91 -1.79", "O 1.10 2.30 -1.76", "O 3.36 -2.67 -0.43", "O -0.57 0.67 -0.40", "O -0.26 -2.93 -0.71", "O 3.61 2.46 -2.46", "H 3.47 -3.62 -0.42", "Si 3.58 -1.92 -1.86", "O 2.25 -1.06 -2.19", "Si 2.15 3.08 -2.72", "O 5.40 3.52 -0.77", "O 5.99 1.45 -2.34", "Si -0.18 1.31 -1.84", "Si 5.89 -0.12 -2.73", "Si 5.17 2.83 -2.23", "H 6.31 3.49 -0.45"]}}, "orbital_levels_from_the_vacuum_eV": {"about": "A thin slab's edges differ from a thick crystal's, and may be those of either face. An empty level within 1.2 eV of the vacuum is left out.", "r²SCAN+rVV10": {"clean_slab_over_the_whole_zone": {"highest_filled": -8.31, "lowest_empty": -1.59}, "free_adsorbate": {"highest_filled": -7.49}, "with_the_adsorbate_on_the_mesh": {"highest_filled": -7.61, "shares_of_those_on_the_adsorbate": [0.97]}}, "HSE06": {"clean_slab_over_the_whole_zone": {"highest_filled": -9.17, "lowest_empty": -1.4}, "free_adsorbate": {"highest_filled": -8.19}, "with_the_adsorbate_on_the_mesh": {"highest_filled": -8.28, "shares_of_those_on_the_adsorbate": [0.98]}}}, "runs_below": "They are those on the slab with its adsorbate, and any that ran out of memory. The references' had like inputs, and are left out with their warnings. The first steps were stopped after six on purpose, which our DFT code can call a failure.", "run_times": ["relaxations with a learned potential, and not DFT (126 atoms): 49 s on one shared H100.", "search for poses with the learned potential PET-MAD-S 1.6.0 and D3 (126 atoms): 1,922 s on 16 vCPUs (AMD EPYC).", "r²SCAN+rVV10 first steps from several poses in our DFT code, 3 runs (126 atoms): 200 to 535 s each on 8 vCPUs (AMD EPYC, Intel Xeon).", "r²SCAN+rVV10 relaxation in our DFT code, 4 runs (126 atoms): 45 to 148 s each on 8 vCPUs (AMD EPYC).", "r²SCAN+rVV10 single point in our DFT code, 2 runs (126 atoms): 135 to 213 s each on 8 vCPUs (AMD EPYC).", "rev-vdW-DF2 and RPBE single points in our DFT code (126 atoms): 56 s on 8 vCPUs (AMD EPYC).", "HSE06 single point in our DFT code (126 atoms): 16 s on one H200.", "ωB97M-V single point in our DFT code (126 atoms): 21 s on one H200."]}